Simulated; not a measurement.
{"pair": "As–Ir", "atomic_numbers": [33, 77], "series": ["Short-range repulsion between As and another atom", "Short-range repulsion between Ir and another atom"], "about": "The energy of two neutral atoms as they're pushed together, over that of the separate atoms in the same method. It sets how an ion scatters and slows in plasma etching, sputtering and implantation. Each value is that of the lowest electronic state found with the nuclei at rest. A real collision can be too fast to stay in that state, and can eject electrons, and in a solid the neighbours change the last few eV.", "method": "All-electron calculations in PySCF, spin-unrestricted, with scalar relativity (spin-free X2C), Gaussian nuclei, density fitting and no spin–orbit coupling. The basis is Dyall's uncontracted all-electron triple-zeta one, to which we added even-tempered diffuse functions, and d and f functions in its gaps. It has no counterpoise correction. Of the functionals, r²SCAN is the main one, and only ωB97M-V has a term for dispersion.", "search": "At each distance r²SCAN searched the spins and the numbers of filled σ, π, δ and φ orbitals, in the like double-zeta basis, with real orbitals and the symmetry C2v. It moved one electron at a time, tried the neighbouring distances' configurations and orbitals, and tried opposite spins on the two atoms. The other methods ranked up to twelve of its configurations within 2 eV of its lowest, in that basis. Its own lowest few and each of theirs were then run in the triple-zeta basis, where each method gives its lowest. They all start from r²SCAN's orbitals, so they can miss a state that it puts higher or lacks, as where Hartree–Fock would part the two spins further, or slide into another of the same symmetry. No solution's stability was tested, so one may be a saddle point, and too high. For each free atom, up to eight within 2 eV were run in every method. A d-block atom was also run from every high-spin filling of its s and d orbitals, and of their hybrids. Under about 100 eV, Hartree–Fock then made a like search of its own for the pair, and gives the lower of its two results. MP2 and CCSD(T) weren't run on that search's states.", "correlated_methods": "CCSD(T) is unrestricted MP2 in the triple-zeta basis, plus the difference between CCSD(T) and MP2 in the double-zeta one, without its highest empty orbitals. For the pair it's the lowest over the configurations that are lowest in r²SCAN, ωB97M-V or MP2. A run with an amplitude over 0.6 has broken down, and isn't counted, for the pair or for an atom. CCSD(T) also needs the same Hartree–Fock determinant in both bases. So under 100 eV it isn't given where a jump in the difference between their MP2 correlation energies suggests otherwise, as at about 0.2% of points. MP2 and CCSD(T) correlate the outer 14 of the 110 electrons, and are given only at distances where a gap still lies between those and the rest. In MP2 tests of four heavy pairs that freeze shallow shells, that raised the repulsion by up to 4% at 20 to 110 eV, and by up to 16% at a few eV.", "formulas": "ZBL, Kr–C and Molière aren't calculations of this pair. They're the general screened Coulomb formulas that simulators of sputtering and implantation use, with the last two on Firsov's screening length, as in SDTrimSP's manual (Mutzke et al., report IPP 2019-02).", "numerical_checks": "A sample of 89 pairs was searched again, about twice as widely. Atoms with open d shells are the hardest to search, and there is one such atom in 39 of those pairs, and two in 14. Of the sample's 1845 distances, the second search was over 0.05 eV lower at 5 (at worst by 0.08 eV, for Mg–La at 2.2 Å, or 4% of its energy of 2.11 eV), and the first at 4 (at worst by 0.12 eV, for Br–Zr at 2 Å, or 7.1% of its energy of -1.67 eV). At 24 test geometries of 12 pairs, a much finer grid, exact integrals on the same density, and dropping fewer nearly dependent functions each moved r²SCAN's repulsion by at most 0.004 eV, and at most 0.7%.", "lab_check": "This sort of pair hasn't been checked against measurements, which we have only for pairs of noble gases. Pairs of noble gases missed our check against 26 curves of 14 pairs, which were fitted to the scattering of fast beams between 1954 and 1974, and mostly come from one review (Leonas, Sov. Phys. Usp. 15, 266 (1973)). At the middles of those curves, from 0.4 to 78 eV, r²SCAN's closest approach is off by a mean 5.4% (the mark was 5%, the signed mean is +3.7% and the worst 13%), CCSD(T)'s by 5.4% and the ZBL formula's by 9.7%. In its changes between pairs, of a mean 0.61 Å, r²SCAN is off by 21% (the mark was a third), with the right sign in 219 of the 222 over 0.1 Å.", "doubts": ["All the methods lack spin–orbit coupling, which is strong in Ir. In rough tests of six pairs with W, Pt, Pb or Bi (smeared r²SCAN without spin, in the double-zeta basis), it raised the repulsion by 8 to 48% at 2 to 5 eV, and moved it by up to 5% near 35 eV, and by at most 0.6% over 200 eV. So the last few eV are probably too low, and the free atom's spin needn't be the real one's."], "free_atoms_in_r²SCAN": {"As": {"spin": 3, "highest_filled_level_eV": -6.31}, "Ir": {"spin": 3, "highest_filled_level_eV": -5.71}}, "energies_eV": [{"distance_Å": 0.35, "r²SCAN": 8719.5, "LDA": 8699.6, "PBE0": 8714.0, "ωB97M-V": 8718.5, "Hartree–Fock": 8722.8, "ZBL": 9632.6, "Kr–C": 8725.7, "Molière": 9916.8}, {"distance_Å": 0.4, "r²SCAN": 5963.9, "LDA": 5947.6, "PBE0": 5960.0, "ωB97M-V": 5963.6, "Hartree–Fock": 5968.1, "ZBL": 6636.7, "Kr–C": 5959.6, "Molière": 7084.5}, {"distance_Å": 0.45, "r²SCAN": 4207.7, "LDA": 4194.3, "PBE0": 4205.0, "ωB97M-V": 4208.1, "Hartree–Fock": 4212.7, "ZBL": 4701.9, "Kr–C": 4180.3, "Molière": 5168.6}, {"distance_Å": 0.5, "r²SCAN": 3013.3, "LDA": 3001.8, "PBE0": 3011.5, "ωB97M-V": 3014.1, "Hartree–Fock": 3019.3, "MP2": 3016.8, "CCSD(T)": 3017.4, "ZBL": 3407.3, "Kr–C": 2997.7, "Molière": 3829.4}, {"distance_Å": 0.6, "r²SCAN": 1573.6, "LDA": 1565.8, "PBE0": 1572.7, "ωB97M-V": 1574.3, "Hartree–Fock": 1576.8, "MP2": 1573.9, "CCSD(T)": 1574.6, "ZBL": 1885.9, "Kr–C": 1624.7, "Molière": 2172.3}, {"distance_Å": 0.7, "r²SCAN": 874.6, "LDA": 868.7, "PBE0": 874.3, "ωB97M-V": 875.3, "Hartree–Fock": 877.7, "MP2": 874.8, "CCSD(T)": 875.5, "ZBL": 1100.3, "Kr–C": 928.6, "Molière": 1270.5}, {"distance_Å": 0.8, "r²SCAN": 516.7, "LDA": 511.8, "PBE0": 516.7, "ωB97M-V": 517.4, "Hartree–Fock": 520.6, "MP2": 517.6, "CCSD(T)": 518.3, "ZBL": 667.6, "Kr–C": 551.4, "Molière": 759.1}, {"distance_Å": 0.9, "r²SCAN": 316.3, "LDA": 312.0, "PBE0": 316.5, "ωB97M-V": 317.0, "Hartree–Fock": 321.1, "MP2": 317.9, "CCSD(T)": 318.6, "ZBL": 417.9, "Kr–C": 336.7, "Molière": 460.9}, {"distance_Å": 1.0, "r²SCAN": 196.9, "LDA": 193.1, "PBE0": 197.2, "ωB97M-V": 197.6, "Hartree–Fock": 202.0, "MP2": 198.6, "CCSD(T)": 199.3, "ZBL": 268.5, "Kr–C": 209.8, "Molière": 283.3}, {"distance_Å": 1.1, "r²SCAN": 122.4, "LDA": 119.0, "PBE0": 122.8, "ωB97M-V": 123.3, "Hartree–Fock": 127.9, "MP2": 123.6, "CCSD(T)": 124.6, "ZBL": 176.5, "Kr–C": 132.7, "Molière": 176.0}, {"distance_Å": 1.2, "r²SCAN": 74.86, "LDA": 71.51, "PBE0": 75.15, "ωB97M-V": 75.6, "Hartree–Fock": 80.54, "MP2": 75.41, "CCSD(T)": 76.46, "ZBL": 118.4, "Kr–C": 84.96, "Molière": 110.2}, {"distance_Å": 1.3, "r²SCAN": 44.67, "LDA": 41.65, "PBE0": 44.96, "ωB97M-V": 45.35, "Hartree–Fock": 50.21, "MP2": 44.82, "CCSD(T)": 45.92, "ZBL": 80.87, "Kr–C": 54.88, "Molière": 69.48}, {"distance_Å": 1.4, "r²SCAN": 25.61, "LDA": 22.82, "PBE0": 25.88, "ωB97M-V": 26.24, "Hartree–Fock": 31.0, "MP2": 25.44, "CCSD(T)": 26.59, "ZBL": 56.19, "Kr–C": 35.71, "Molière": 44.07}, {"distance_Å": 1.5, "r²SCAN": 13.53, "LDA": 10.92, "PBE0": 13.81, "ωB97M-V": 14.14, "Hartree–Fock": 18.85, "MP2": 13.13, "CCSD(T)": 14.32, "ZBL": 39.65, "Kr–C": 23.38, "Molière": 28.1}, {"distance_Å": 1.6, "r²SCAN": 5.936, "LDA": 3.461, "PBE0": 6.217, "ωB97M-V": 6.536, "Hartree–Fock": 11.22, "MP2": 5.349, "CCSD(T)": 6.578, "ZBL": 28.36, "Kr–C": 15.38, "Molière": 17.99}, {"distance_Å": 1.8, "r²SCAN": -1.492, "LDA": -3.767, "PBE0": -1.179, "ωB97M-V": -0.859, "Hartree–Fock": 3.795, "MP2": -2.381, "CCSD(T)": -1.082, "ZBL": 15.05, "Kr–C": 6.74, "Molière": 7.463}, {"distance_Å": 2.0, "r²SCAN": -3.631, "LDA": -5.784, "PBE0": -3.272, "ωB97M-V": -2.905, "Hartree–Fock": 0.827, "MP2": -4.786, "CCSD(T)": -3.413, "ZBL": 8.298, "Kr–C": 2.992, "Molière": 3.134}], "closest_approach": {"about": "The turning point of a head-on collision with that energy in the centre-of-mass frame, by interpolating each method's energies.", "values": [{"energy_eV": 1, "distance_Å": {"r²SCAN": 1.704, "LDA": 1.648, "PBE0": 1.712, "ωB97M-V": 1.722, "Hartree–Fock": 1.978, "MP2": 1.686, "CCSD(T)": 1.719, "ZBL": 2.788, "Kr–C": 2.274, "Molière": 2.267}, "formulas'_errors_in_%_of_r²SCAN's_distance": {"ZBL": 63.6, "Kr–C": 33.4, "Molière": 33.0}, "of_the_methods_but_Hartree–Fock": {"spread_in_%_of_r²SCAN's_distance": 4.3, "against_ZBL": "all stop the atoms closer together"}}, {"energy_eV": 3, "distance_Å": {"r²SCAN": 1.656, "LDA": 1.608, "PBE0": 1.662, "ωB97M-V": 1.668, "Hartree–Fock": 1.836, "MP2": 1.642, "CCSD(T)": 1.668, "ZBL": 2.366, "Kr–C": 1.999, "Molière": 2.01}, "formulas'_errors_in_%_of_r²SCAN's_distance": {"ZBL": 42.9, "Kr–C": 20.8, "Molière": 21.4}, "of_the_methods_but_Hartree–Fock": {"spread_in_%_of_r²SCAN's_distance": 3.6, "against_ZBL": "all stop the atoms closer together"}}, {"energy_eV": 10, "distance_Å": {"r²SCAN": 1.541, "LDA": 1.51, "PBE0": 1.544, "ωB97M-V": 1.548, "Hartree–Fock": 1.622, "MP2": 1.535, "CCSD(T)": 1.55, "ZBL": 1.936, "Kr–C": 1.704, "Molière": 1.733}, "formulas'_errors_in_%_of_r²SCAN's_distance": {"ZBL": 25.7, "Kr–C": 10.6, "Molière": 12.5}, "of_the_methods_but_Hartree–Fock": {"spread_in_%_of_r²SCAN's_distance": 2.6, "against_ZBL": "all stop the atoms closer together"}}, {"energy_eV": 30, "distance_Å": {"r²SCAN": 1.373, "LDA": 1.356, "PBE0": 1.374, "ωB97M-V": 1.376, "Hartree–Fock": 1.407, "MP2": 1.372, "CCSD(T)": 1.379, "ZBL": 1.583, "Kr–C": 1.441, "Molière": 1.485}, "formulas'_errors_in_%_of_r²SCAN's_distance": {"ZBL": 15.3, "Kr–C": 5.0, "Molière": 8.2}, "of_the_methods_but_Hartree–Fock": {"spread_in_%_of_r²SCAN's_distance": 1.6, "against_ZBL": "all stop the atoms closer together"}}, {"energy_eV": 100, "distance_Å": {"r²SCAN": 1.142, "LDA": 1.135, "PBE0": 1.142, "ωB97M-V": 1.143, "Hartree–Fock": 1.153, "MP2": 1.143, "CCSD(T)": 1.145, "ZBL": 1.244, "Kr–C": 1.163, "Molière": 1.221}, "formulas'_errors_in_%_of_r²SCAN's_distance": {"ZBL": 8.9, "Kr–C": 1.9, "Molière": 6.9}, "of_the_methods_but_Hartree–Fock": {"spread_in_%_of_r²SCAN's_distance": 0.9, "against_ZBL": "all stop the atoms closer together"}}, {"energy_eV": 300, "distance_Å": {"r²SCAN": 0.911, "LDA": 0.908, "PBE0": 0.911, "ωB97M-V": 0.912, "Hartree–Fock": 0.914, "MP2": 0.912, "CCSD(T)": 0.913, "ZBL": 0.974, "Kr–C": 0.924, "Molière": 0.988}, "formulas'_errors_in_%_of_r²SCAN's_distance": {"ZBL": 7.0, "Kr–C": 1.4, "Molière": 8.5}, "of_the_methods_but_Hartree–Fock": {"spread_in_%_of_r²SCAN's_distance": 0.5, "against_ZBL": "all stop the atoms closer together"}}, {"energy_eV": 1000, "distance_Å": {"r²SCAN": 0.676, "LDA": 0.675, "PBE0": 0.676, "ωB97M-V": 0.676, "Hartree–Fock": 0.677, "MP2": 0.676, "CCSD(T)": 0.676, "ZBL": 0.719, "Kr–C": 0.686, "Molière": 0.746}, "formulas'_errors_in_%_of_r²SCAN's_distance": {"ZBL": 6.3, "Kr–C": 1.5, "Molière": 10.3}, "of_the_methods_but_Hartree–Fock": {"spread_in_%_of_r²SCAN's_distance": 0.2, "against_ZBL": "all stop the atoms closer together"}}, {"energy_eV": 3000, "distance_Å": {"r²SCAN": 0.501, "LDA": 0.5, "PBE0": 0.501, "ωB97M-V": 0.501, "Hartree–Fock": 0.501, "MP2": 0.501, "CCSD(T)": 0.501, "ZBL": 0.521, "Kr–C": 0.4999, "Molière": 0.542}, "formulas'_errors_in_%_of_r²SCAN's_distance": {"ZBL": 4.0, "Kr–C": -0.2, "Molière": 8.3}, "of_the_methods_but_Hartree–Fock": {"spread_in_%_of_r²SCAN's_distance": 0.1, "against_ZBL": "all stop the atoms closer together"}}]}, "momentum_transfer_cross_section": {"about": "The classical scattering integral of 1 − cos θ over the impact area, at that energy in the centre-of-mass frame, by our own quadrature. A calculated curve counts only where it's positive, so the pair's attraction is left out. The nuclear stopping is the energy that the moving atom loses to one at rest, integrated over the impact area, and so is that area times half its loss in a head-on collision. It's for the elements' mean masses, and leaves out electronic stopping.", "values": [{"energy_eV": 100, "area_Å²": {"r²SCAN": 4.65, "LDA": 4.59, "PBE0": 4.66, "ωB97M-V": 4.67, "MP2": 4.67, "CCSD(T)": 4.69, "ZBL": 5.6, "Kr–C": 4.84, "Molière": 5.26}, "formulas'_errors_in_%_of_r²SCAN's_area": {"ZBL": 20.5, "Kr–C": 4.0, "Molière": 13.0}, "nuclear_stopping": {"As on Ir": {"energy_in_the_laboratory_eV": 139, "eV_Å²": {"r²SCAN": 261.0, "ZBL": 314.0}}, "Ir on As": {"energy_in_the_laboratory_eV": 357, "eV_Å²": {"r²SCAN": 670.0, "ZBL": 807.0}}}}, {"energy_eV": 300, "area_Å²": {"r²SCAN": 3.08, "LDA": 3.06, "PBE0": 3.08, "ωB97M-V": 3.08, "MP2": 3.09, "CCSD(T)": 3.09, "ZBL": 3.51, "Kr–C": 3.14, "Molière": 3.54}, "formulas'_errors_in_%_of_r²SCAN's_area": {"ZBL": 13.9, "Kr–C": 1.9, "Molière": 14.8}, "nuclear_stopping": {"As on Ir": {"energy_in_the_laboratory_eV": 417, "eV_Å²": {"r²SCAN": 518.0, "ZBL": 590.0}}, "Ir on As": {"energy_in_the_laboratory_eV": 1070, "eV_Å²": {"r²SCAN": 1330.0, "ZBL": 1510.0}}}}, {"energy_eV": 1000, "area_Å²": {"r²SCAN": 1.75, "LDA": 1.74, "PBE0": 1.74, "ωB97M-V": 1.75, "MP2": 1.75, "CCSD(T)": 1.75, "ZBL": 1.97, "Kr–C": 1.79, "Molière": 2.1}, "formulas'_errors_in_%_of_r²SCAN's_area": {"ZBL": 12.8, "Kr–C": 2.7, "Molière": 20.3}, "nuclear_stopping": {"As on Ir": {"energy_in_the_laboratory_eV": 1390, "eV_Å²": {"r²SCAN": 979.0, "ZBL": 1100.0}}, "Ir on As": {"energy_in_the_laboratory_eV": 3566, "eV_Å²": {"r²SCAN": 2510.0, "ZBL": 2830.0}}}}, {"energy_eV": 3000, "area_Å²": {"r²SCAN": 0.975, "LDA": 0.973, "PBE0": 0.975, "ωB97M-V": 0.975, "MP2": 0.975, "CCSD(T)": 0.975, "ZBL": 1.07, "Kr–C": 0.987, "Molière": 1.17}, "formulas'_errors_in_%_of_r²SCAN's_area": {"ZBL": 10.1, "Kr–C": 1.2, "Molière": 20.1}, "nuclear_stopping": {"As on Ir": {"energy_in_the_laboratory_eV": 4169, "eV_Å²": {"r²SCAN": 1640.0, "ZBL": 1810.0}}, "Ir on As": {"energy_in_the_laboratory_eV": 10697, "eV_Å²": {"r²SCAN": 4210.0, "ZBL": 4640.0}}}}]}, "electronic_states": {"about": "In r²SCAN. The screening is the energy as a share of the bare nuclei's repulsion. The spin is the excess of electrons with one spin over those with the other, or 2S. Where S² is well over S(S + 1), the determinant mixes several spin states, and its spin needn't be the true ground state's. Other methods' spins are given where their lowest configuration's differs. A dipole is positive if the second atom's end is. The next configuration's energy is over the lowest's, and is given only where one that was run lies within 1 eV. It has to differ in its numbers of σ, π, δ or φ electrons, or of doubly filled orbitals.", "values": [{"distance_Å": 0.35, "screening": 0.0834, "electrons": "40 σ, 46 π, 20 δ, 4 φ", "spin": 2, "S²": 2.01, "highest_filled_level_eV": -3.86, "dipole_D": -0.68, "starts_tried": 15}, {"distance_Å": 0.4, "screening": 0.0652, "electrons": "40 σ, 46 π, 20 δ, 4 φ", "spin": 2, "S²": 2.01, "highest_filled_level_eV": -4.08, "dipole_D": 0.71, "starts_tried": 15}, {"distance_Å": 0.45, "screening": 0.0517, "electrons": "40 σ, 46 π, 20 δ, 4 φ", "spin": 2, "S²": 2.04, "highest_filled_level_eV": -4.38, "dipole_D": -2.32, "starts_tried": 15}, {"distance_Å": 0.5, "screening": 0.0412, "electrons": "40 σ, 46 π, 20 δ, 4 φ", "spin": 2, "S²": 2.02, "highest_filled_level_eV": -4.34, "dipole_D": -4.5, "starts_tried": 12}, {"distance_Å": 0.6, "screening": 0.0258, "electrons": "40 σ, 46 π, 20 δ, 4 φ", "spin": 2, "S²": 2.01, "highest_filled_level_eV": -4.15, "dipole_D": -3.74, "next_configuration_eV": 0.98, "starts_tried": 11}, {"distance_Å": 0.7, "screening": 0.0167, "electrons": "40 σ, 46 π, 20 δ, 4 φ", "spin": 2, "S²": 2.01, "highest_filled_level_eV": -4.38, "dipole_D": -3.04, "next_configuration_eV": 0.95, "starts_tried": 12}, {"distance_Å": 0.8, "screening": 0.0113, "electrons": "40 σ, 46 π, 20 δ, 4 φ", "spin": 2, "S²": 2.01, "highest_filled_level_eV": -4.68, "dipole_D": -2.41, "next_configuration_eV": 0.91, "starts_tried": 11}, {"distance_Å": 0.9, "screening": 0.00778, "electrons": "40 σ, 46 π, 20 δ, 4 φ", "spin": 2, "S²": 2.01, "highest_filled_level_eV": -4.85, "dipole_D": -1.63, "next_configuration_eV": 0.87, "starts_tried": 13}, {"distance_Å": 1.0, "screening": 0.00538, "electrons": "40 σ, 46 π, 20 δ, 4 φ", "spin": 2, "S²": 2.02, "highest_filled_level_eV": -4.72, "dipole_D": -0.73, "next_configuration_eV": 0.82, "starts_tried": 15}, {"distance_Å": 1.1, "screening": 0.00368, "electrons": "41 σ, 45 π, 20 δ, 4 φ", "spin": 2, "S²": 2.01, "highest_filled_level_eV": -4.08, "dipole_D": -1.91, "next_configuration_eV": 0.61, "starts_tried": 16}, {"distance_Å": 1.2, "screening": 0.00246, "electrons": "42 σ, 44 π, 20 δ, 4 φ", "spin": 0, "S²": 0.0, "highest_filled_level_eV": -4.44, "dipole_D": -1.95, "spin_in_other_methods": {"Hartree–Fock": 2}, "next_configuration_eV": 0.66, "starts_tried": 18}, {"distance_Å": 1.3, "screening": 0.00159, "electrons": "42 σ, 44 π, 20 δ, 4 φ", "spin": 0, "S²": 0.0, "highest_filled_level_eV": -5.05, "dipole_D": -1.34, "starts_tried": 21}, {"distance_Å": 1.4, "screening": 0.00098, "electrons": "42 σ, 44 π, 20 δ, 4 φ", "spin": 0, "S²": 0.0, "highest_filled_level_eV": -5.35, "dipole_D": -0.93, "starts_tried": 21}, {"distance_Å": 1.5, "screening": 0.000555, "electrons": "42 σ, 44 π, 20 δ, 4 φ", "spin": 0, "S²": 0.0, "highest_filled_level_eV": -5.47, "dipole_D": -0.67, "starts_tried": 21}, {"distance_Å": 1.6, "screening": 0.00026, "electrons": "42 σ, 44 π, 20 δ, 4 φ", "spin": 0, "S²": 0.0, "highest_filled_level_eV": -5.43, "dipole_D": -0.52, "starts_tried": 21}, {"distance_Å": 1.8, "screening": -7.34e-05, "electrons": "42 σ, 44 π, 20 δ, 4 φ", "spin": 0, "S²": 0.0, "highest_filled_level_eV": -5.12, "dipole_D": -0.4, "spin_in_other_methods": {"Hartree–Fock": 2}, "next_configuration_eV": 0.96, "starts_tried": 28}, {"distance_Å": 2.0, "screening": -0.000198, "electrons": "42 σ, 44 π, 20 δ, 4 φ", "spin": 0, "S²": 0.0, "highest_filled_level_eV": -4.97, "dipole_D": -0.34, "spin_in_other_methods": {"Hartree–Fock": 2}, "next_configuration_eV": 0.4, "starts_tried": 35}]}, "convergence_with_the_basis": [{"distance_Å": 0.5, "r²SCAN_eV": {"double_zeta": 3042.3, "triple_zeta": 3013.3, "quadruple_zeta": 3008.4}, "triple_over_quadruple_in_%": 0.2}, {"distance_Å": 0.9, "r²SCAN_eV": {"double_zeta": 319.8, "triple_zeta": 316.3, "quadruple_zeta": 314.5}, "triple_over_quadruple_in_%": 0.6}, {"distance_Å": 1.4, "r²SCAN_eV": {"double_zeta": 25.99, "triple_zeta": 25.61, "quadruple_zeta": 25.45}, "triple_over_quadruple_in_%": 0.6}, {"distance_Å": 1.6, "r²SCAN_eV": {"double_zeta": 6.124, "triple_zeta": 5.936, "quadruple_zeta": 5.87}, "triple_over_quadruple_in_%": 1.1}], "against_VASP": {"about": "How close VASP's PAW files can come. These are other runs than those above: r²SCAN without spin and with Fermi smearing of 0.3 eV, for the pair and its atoms, so that both codes treat spin and occupations alike. The values are free energies. VASP had its PBE-made files, a cubic box of 11 Å and the stated cutoff. Its error is against PySCF with all electrons, and includes those of its frozen cores, its overlapping spheres, its cutoff and its box, and that of PySCF's basis. The box's reached 3.5% in tests with Cs, at 3 eV. VASP's error is given as a percentage only where the all-electron repulsion is over 3 eV. A null is a run that didn't converge or finish, as VASP's may not where its spheres overlap far.", "values": [{"distance_Å": 1.1, "all_electrons_eV": 120.6, "VASP_eV": {"As and Ir at 400 eV": 64.92, "As_d and Ir at 400 eV": 93.86, "As_sv_GW and Ir_sv_GW at 900 eV": 130.8}, "error_in_%": {"As and Ir at 400 eV": -46.2, "As_d and Ir at 400 eV": -22.2, "As_sv_GW and Ir_sv_GW at 900 eV": 8.4}}, {"distance_Å": 1.2, "all_electrons_eV": 73.03, "VASP_eV": {"As and Ir at 400 eV": 44.96, "As_d and Ir at 400 eV": 58.4, "As_sv_GW and Ir_sv_GW at 900 eV": 76.27}, "error_in_%": {"As and Ir at 400 eV": -38.4, "As_d and Ir at 400 eV": -20.0, "As_sv_GW and Ir_sv_GW at 900 eV": 4.4}}, {"distance_Å": 1.3, "all_electrons_eV": 42.93, "VASP_eV": {"As and Ir at 400 eV": 29.84, "As_d and Ir at 400 eV": 35.38, "As_sv_GW and Ir_sv_GW at 900 eV": 44.06}, "error_in_%": {"As and Ir at 400 eV": -30.5, "As_d and Ir at 400 eV": -17.6, "As_sv_GW and Ir_sv_GW at 900 eV": 2.6}}, {"distance_Å": 1.4, "all_electrons_eV": 23.88, "VASP_eV": {"As and Ir at 400 eV": 18.24, "As_d and Ir at 400 eV": 20.12, "As_sv_GW and Ir_sv_GW at 900 eV": 24.34}, "error_in_%": {"As and Ir at 400 eV": -23.6, "As_d and Ir at 400 eV": -15.7, "As_sv_GW and Ir_sv_GW at 900 eV": 1.9}}, {"distance_Å": 1.5, "all_electrons_eV": 11.8, "VASP_eV": {"As and Ir at 400 eV": 9.572, "As_d and Ir at 400 eV": 10.0, "As_sv_GW and Ir_sv_GW at 900 eV": 12.0}, "error_in_%": {"As and Ir at 400 eV": -18.9, "As_d and Ir at 400 eV": -15.2, "As_sv_GW and Ir_sv_GW at 900 eV": 1.7}}, {"distance_Å": 1.6, "all_electrons_eV": 4.189, "VASP_eV": {"As and Ir at 400 eV": 3.401, "As_d and Ir at 400 eV": 3.394, "As_sv_GW and Ir_sv_GW at 900 eV": 4.268}, "error_in_%": {"As and Ir at 400 eV": -18.8, "As_d and Ir at 400 eV": -19.0, "As_sv_GW and Ir_sv_GW at 900 eV": 1.9}}, {"distance_Å": 1.8, "all_electrons_eV": -3.319, "VASP_eV": {"As and Ir at 400 eV": -3.35, "As_d and Ir at 400 eV": -3.374, "As_sv_GW and Ir_sv_GW at 900 eV": -3.304}}, {"distance_Å": 2.0, "all_electrons_eV": -5.606, "VASP_eV": {"As and Ir at 400 eV": -5.572, "As_d and Ir at 400 eV": -5.541, "As_sv_GW and Ir_sv_GW at 900 eV": -5.593}}, {"distance_Å": 2.2, "all_electrons_eV": -5.718, "VASP_eV": {"As and Ir at 400 eV": -5.688, "As_d and Ir at 400 eV": -5.669, "As_sv_GW and Ir_sv_GW at 900 eV": -5.705}}, {"distance_Å": 2.4, "all_electrons_eV": -5.014, "VASP_eV": {"As and Ir at 400 eV": -4.987, "As_d and Ir at 400 eV": -4.984, "As_sv_GW and Ir_sv_GW at 900 eV": -4.998}}]}, "run_times": ["a free atom's levels in PySCF, in r²SCAN and then Hartree–Fock, to choose its frozen core, 2 runs (1 atoms): 3 to 10 s each on 16 vCPUs (AMD EPYC, Intel Xeon).", "all-electron runs of a free atom in PySCF: a search of its configurations in r²SCAN, and then LDA, PBE0, ωB97M-V, Hartree–Fock, MP2 and CCSD(T), 2 runs (1 atoms): 23 to 340 s each on 16 vCPUs (AMD EPYC).", "all-electron runs of the pair at each distance in PySCF: a search of its configurations in r²SCAN, and then LDA, PBE0, ωB97M-V, Hartree–Fock, MP2 and CCSD(T) (2 atoms): 5,830 s on 32 vCPUs (AMD EPYC).", "a search of the pair's configurations, in all-electron Hartree–Fock in PySCF (2 atoms): 3,326 s on 32 vCPUs (Intel Xeon).", "all-electron runs of a free atom in PySCF, from each high-spin filling of its s and d orbitals: r²SCAN, LDA, PBE0, ωB97M-V, Hartree–Fock, MP2 and CCSD(T) (1 atoms): 779 s on 16 vCPUs (AMD EPYC).", "all-electron r²SCAN single points without spin in PySCF, of the pair and its atoms (2 atoms): 244 s on 16 vCPUs (AMD EPYC)."]}